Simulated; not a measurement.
{"formula": "LiCeCuS3", "space_group": "P2_1/m", "property": "effective masses", "method": {"name": "r²SCAN without spin–orbit coupling or phonons, as the bare bands' conductivity masses, averaged over each edge's carriers at 300 K", "program": "The DFT code and BoltzTraP2 26.3.1"}, "notes": ["A carrier's mass is the harmonic mean over directions.", "The distance to the next band is the least at one k-point, among the states within 0.1 eV of the edge.", "A density-of-states mass gives the effective density of states at 300 K, and can lie under the conductivity mass where a band isn't parabolic.", "Values are capped at 50 mₑ. A heavier mass is only rough, and the interpolation's noise can make it far too light.", "Coordinates of k are in the reciprocal axes of the conventional cell.", "The remaining notes are on the crystal's structure and ground state.", "r²SCAN leaves the 4f electron of trivalent Ce at the Fermi level, which can make an insulator a metal. A partly filled 4f shell has several states in r²SCAN, and a calculation can end in one that is up to 0.1 eV per atom above the lowest.", "r²SCAN puts Cu's and Ag's filled d levels too high, so such a compound's gap is typically 0.6 to 1.1 eV too narrow, and can close."], "caution": "Some of these results are doubtful; see the notes after them.", "values": {"electron_mass_mₑ": 40, "electron_masses_by_direction_mₑ": {"along b": 16, "at 4° from a": "over 50", "at 4° from the normal to the ab plane": "over 50"}, "electron_density_of_states_mass_mₑ": 36, "effective_density_of_conduction_states_at_300_K_per_cm3": 5.4e+21, "conduction_bottom_at": "zone-boundary point k = (0, 0.5, 0.5)", "distance_to_the_next_conduction_band_eV": 0.0, "hole_mass_mₑ": 1.9, "hole_masses_by_direction_mₑ": {"along b": 1.7, "at 16° from the normal to the bc plane": 1.8, "at 16° from c": 2.3}, "hole_density_of_states_mass_mₑ": 2.3, "effective_density_of_valence_states_at_300_K_per_cm3": 8.5e+19, "valence_top_at": "Γ", "distance_to_the_next_valence_band_eV": 0.0}, "structure": {"cell": {"a": 7.559, "b": 3.766, "c": 8.274, "beta": 103.22}, "sites": [["Li", "2e", 0.1513, 0.25, 0.1476], ["Ce", "2e", 0.6913, 0.25, 0.2321], ["Cu", "2e", 0.5958, 0.25, 0.5918], ["S", "2e", 0.081, 0.25, 0.8373], ["S", "2e", 0.2697, 0.25, 0.4935], ["S", "2e", 0.5892, 0.25, 0.8647]], "relaxed_in": "r²SCAN", "starting_structure": "a calculated one from the Alexandria database"}, "ground_state": {"method": "r²SCAN", "program": "dft", "energy_above_hull_meV_per_atom": 33, "magnetic_order": "none"}, "notes_on_the_results": {"notes": ["Electrons, whose edge lies at the zone-boundary point k = (0, 0.5, 0.5): 16.2 mₑ along b, 110 at 4° from a and 320 at 4° from the normal to the ab plane, with a harmonic mean of 40.4. Their density-of-states mass, with all bands and valleys, is 36.0 mₑ. Two bands meet at the edge, to within 5 meV.", "HSE06 puts the conduction bottom near k = (0, 0.17, 0.33), so the electrons' masses may differ from these.", "The gap of these bands, 0.40 eV, is well under HSE06's with spin–orbit coupling, 1.01, so their edges may be other states than the real ones, or have other shapes.", "The conduction band may be cerium's 4f, which r²SCAN misplaces.", "The remaining notes are on the crystal's structure and ground state.", "Its Ce comes out tetravalent, with no moment, which is doubtful in a compound without N, O, F or Cl: in our tests Ce was trivalent in all 30 such compounds that had a gap and a measured structure, though most of their formulas ask for that. So the real crystal, if it exists, may have moments on Ce, and then a narrower gap or none, whatever the method's usual error."], "on_the_method": {"known_error": "We have no test on bands as narrow as its electrons', whose masses depend strongly on the functional, and whose real carriers often hop as small polarons."}}, "run_times": {"this_property": ["r²SCAN single point with band energies, 5 runs (12 atoms, 100 k-points): from 8 s (bands at 320 k-points) to 21 s (bands at 72 k-points) on 16 vCPUs, summing to 74 s.", "BoltzTraP2, band interpolation and Boltzmann transport (12 atoms, 16 bands, 593 irreducible k-points): 14 s on 4 vCPUs (Intel Xeon).", "Together these used 21 vCPU-minutes."]}}